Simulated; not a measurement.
{"formula": "Cu2MgO4", "space_group": "I4_1/a", "property": "Bader charges", "method": {"name": "r²SCAN, with Bader's analysis of the density", "program": "our DFT code", "known_error": "In our tests on over 100 crystals, our DFT code's and VASP's mean charges of an element differed by 0.01 e in the median, and by about 0.3 e at most, in perchlorates, where our DFT code's match a calculation with all the electrons."}, "notes": ["A Bader charge is not an oxidation state: in a salt it's usually smaller, and in an alloy it also counts how the atoms share the space.", "Our own script averages the atoms' charges, and gives any maximum of the density on a bond between two like atoms of a non-metal or metalloid to those atoms.", "The remaining notes are on the crystal's structure and ground state.", "In our tests on oxides and fluorides of Cu or Ag that is beyond divalent, the gap in r²SCAN was typically 45 to 65% narrower than HSE06's, which may itself be too wide."], "caution": "The crystal's structure or ground state is in some doubt; see the notes after the results.", "structure": {"origin_choice": 2, "cell": {"a": 5.369, "c": 9.312}, "sites": [["Cu", "8c", 0, 0, 0], ["Mg", "4b", 0, 0.25, 0.625], ["O", "16f", 0.1568, 0.0468, 0.8272]], "relaxed_in": "r²SCAN", "starting_structure": "a calculated one from the Materials Project"}, "values": {"mean_charges_e": {"Cu": 1.25, "Mg": 1.78, "O": -1.07}, "mean_basin_volumes_Å3": {"Cu": 8.4, "Mg": 5.0, "O": 11.3}}, "ground_state": {"method": "r²SCAN", "program": "our DFT code", "energy_above_hull_meV_per_atom": 11, "magnetic_order": "none"}, "notes_on_the_results": {"notes": ["The remaining notes are on the crystal's structure and ground state.", "The crystal's relaxation moved far from the starting structure."]}, "run_times": {"this_property": ["Our DFT code, r²SCAN single point with Bader charges (14 atoms, 300 k-points): 12 s on 4 vCPUs (AMD EPYC)."]}}